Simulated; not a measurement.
{"material": "amorphous Tb₀.₈La₀.₂O₁.₅ on GaN", "family": "amorphous insulators on GaN and silicon carbide", "design": {"channel": "GaN", "host": "Tb", "guest": "La", "share": 0.2, "nitrogen": 0}, "what": "band alignment of amorphous Tb₀.₈La₀.₂O₁.₅ on GaN(0001)", "method": "The line-up is the mean of 10 stacks in r²SCAN, and the insulator's edges are the median of 6 vibrating cells in dielectric-dependent PBE0. All were quenched with the learned potential PET-MAD. The channel's edges are HSE06's, with spin–orbit coupling. The code is our DFT code, but for the channel's lattice and spin–orbit shift and the permittivity, which are VASP's. The interfaces are abrupt, with no interlayer. A stack has a gap if r²SCAN gives it over 0.3 eV at its one k-point. The others are averaged in, and the barriers are unsound if they are the majority. The optical permittivity is from r²SCAN in VASP.", "check_against_measurements": {"summary": "Barriers for holes were compared with 18 photoemission values from three groups, mostly of simple oxides on GaN. A change of insulator within one group's values was 0.63 eV off, against 1.03 eV for predicting no change, but among the metal oxides alone it was hardly better than predicting no change. Barriers for electrons failed the same check (1.6 eV off, no better than no change), and oxynitrides, the interface's own dipole and the other properties are unchecked.", "properties": {"barrier for holes": {"bar": "missed, with an error in a change of 0.63 eV, where 0.5 was allowed and predicting no change gives 1.03", "least_change_taken_as_resolved": "0.65 eV"}}, "failed": {"barrier for electrons": "an error in a change of 1.63 eV, against a bar of 0.50 and 1.60 for predicting no change"}}, "known_limit": "Against 12 measured cases on GaN and SiC, ten of this method's conduction edges were within about 0.8 eV, as often high as low. MgO's was about 3 eV too low, and that of an oxide of Al and Ti 1.5 eV too high. So a change in the barrier for electrons between insulators was no better than predicting none. Where our DFT code holds a lanthanide's 4f shell in the core, it uses pslibrary's PAW files with an added f projector. That projector was set by agreement with VASP, so a repeat in VASP isn't wholly independent.", "caveats": ["The learned potential treated Tb as Y. DFT has Tb with its 4f shell in the core, so the edges leave out any 4f levels.", "By our own rule, a cell is partly crystallised if its cations' strongest Bragg peak is over half a perfect crystal's. Glassy ones have 0.15 to 0.4 of it, and some lie between.", "The hybrid's gaps of these glasses can miss those of real films by about 2 eV either way. Silica's is 9.9 eV against a measured 8.9 (Afanas'ev and Stesmans, 2000), and MgO's barriers on GaN are 2.3 eV for holes and 0.1 for electrons, against a measured 1.2 and 2.8 (Supardan and colleagues, 2019)."], "percent_of_stacks_with_a_gap": 100.0, "channel_gap_ev": 3.154, "values": {"electron_barrier_ev": 1.462, "hole_barrier_ev": 0.715, "insulator_gap_ev": 5.33, "density_g_cm3": 7.427, "optical_permittivity": 3.92}, "standard_errors_of_sampling": {"electron_barrier_ev": 0.146, "hole_barrier_ev": 0.135, "insulator_gap_ev": 0.083, "density_g_cm3": 0.065, "optical_permittivity": 0.04}, "partly_crystallised_but_counted_with_the_rest": {"stacks": "3 of 10", "cells_of_the_glass": "1 of 6"}, "definitions": "The barrier for holes is the channel's valence edge less the insulator's, and that for electrons is the insulator's conduction edge less the channel's. By our own rule, the glass's valence edge passes over one filled level for every 20 anions, which in oxides usually puts it 0.2 to 0.7 eV under the highest, and with nitrogen can put it further. Its conduction edge passes over up to as many empty levels that are spread over fewer than ten atoms.", "run_times": ["r²SCAN and HSE06 on the channel's crystal in our DFT code (4 atoms): 11 s on 16 vCPUs (Intel Xeon).", "melt, quench and vibrations of the glass with PET-MAD, 6 runs (100 atoms): 1,936 to 3,171 s each on 4 vCPUs (AMD EPYC).", "r²SCAN relaxation of the glass in our DFT code, 6 runs (100 atoms): 165 to 871 s each on 16 vCPUs (AMD EPYC, Intel Xeon).", "levels of the glass in our DFT code, once with HSE06 and twice with dielectric-dependent PBE0, 6 runs (100 atoms): 283 to 722 s each on 16 vCPUs (AMD EPYC, Intel Xeon).", "melt and quench of the insulator on the channel with PET-MAD, 10 runs (277 atoms): 1,294 to 1,531 s each on 16 vCPUs (AMD EPYC).", "r²SCAN relaxation of the stack in our DFT code, 10 runs (367 atoms): 445 to 1,188 s each on 16 vCPUs (AMD EPYC, Intel Xeon)."]}